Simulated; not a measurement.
{"material": "amorphous Hf₇₃Ta₂₀Al₇ oxide", "family": "amorphous high-κ oxides", "design": {"base": "Hf", "second": "Al", "second_percent": 7, "third": "Ta", "third_percent": 20, "fourth": null, "fourth_percent": 0, "nitrogen": 0}, "nominal_atomic_percent": {"Al": 2.28, "Hf": 23.82, "O": 67.37, "Ta": 6.53}, "method": "The learned potential PET-MAD-S 1.6 cooled 6 melts of about 99 atoms (starting temperature 4000 to 4500 K) at 89 to 98 K/ps, with its pressure corrected to DFT's, to 45% of their starting temperature, and then to 300 K in a few ps. r²SCAN+rVV10 then relaxed each glass's atoms and volume at 0 K. Springs kept the hot anions from pairing. So fast a quench leaves more disorder than a real glass has, and the composition may really crystallise or unmix. VASP then calculated the cells in r²SCAN+rVV10 at one k-point, without spin. A cell counts as relaxed if no force is over 0.15 eV/Å. A learned potential proposes how the ions follow a strain or a field, and directions in which it slides are pinned. That can leave one cell's modulus a fifth too high. The moduli are Voigt's averages, an upper bound. Neighbours are counted within 1.32 times the cation's usual distance to its three nearest anions, and their means are over the cations. The mean bond length averages each kind of bond's median. The formation energy is from the elements' crystals and molecules, whose runs had their own cutoff and k-meshes, with no correction. The electrons' responses are plain r²SCAN's. The spectrum is of independent electrons on a finer mesh, with the empty bands raised by HSE06's shift. Tauc's line is fitted where α is 30,000 to 200,000 per cm, and no gap is given where it ends well below the cells' lowest transitions. The index is at 633 nm, from ε∞ in a finite field, with that spectrum's dispersion.", "check_against_measurements": {"summary": "Against measurements on dense films and bulk glasses of oxides and oxynitrides, this method's mean error, and its root-mean-square error in a change, were: density 1% low and 5% (45 cases); Young's modulus 18% low and 21% (29 cases); index 1% high and 3% (34 cases); dielectric constant κ 3% low and 37% (76 cases); Tauc gap 13% low and 23% (31 cases, and 1 with no value). Over amorphous materials of all sorts, they were 1% high and 2% for 50 bond lengths, and 1% high and 13% for 53 coordination numbers. No formation energy or thermal conductivity was compared.", "properties": {"density": {"bar": "met", "least_change_taken_as_resolved": "12%"}, "Young's modulus": {"bar": "missed, with an error in a change of 21% (23% among films), against a bar of 11% and 64% for predicting no change", "least_change_taken_as_resolved": "26%"}, "refractive index": {"bar": "missed, with an error in a change of 4.1% among films, against a bar of 3.5% and 19% for predicting no change", "least_change_taken_as_resolved": "7%"}, "dielectric constant κ": {"bar": "missed, with an error in a change of 37% (45% among films), against a bar of 15% and 90% for predicting no change", "least_change_taken_as_resolved": "57%"}, "Tauc gap": {"bar": "missed, with an error in a change of 23%, against a bar of 9% and 39% for predicting no change", "least_change_taken_as_resolved": "26%"}, "mean bond length": {"bar": "missed, with an error in a change of 2.7% among films, against a bar of 2% and 22% for predicting no change", "least_change_taken_as_resolved": "4%"}, "mean coordination number": {"bar": "missed, with an error in a change of 13% (15% among films), against a bar of 10% and 69% for predicting no change", "least_change_taken_as_resolved": "17%"}}}, "density_g_per_cm3": {"mean": 8.823, "standard_error": 0.141, "cells": 6}, "youngs_modulus_gpa": {"mean": 145.472, "standard_error": 5.546, "cells": 6}, "refractive_index": {"mean": 2.085, "standard_error": 0.021, "cells": 4}, "static_dielectric_constant": {"mean": 17.864, "standard_error": 1.084, "cells": 4}, "tauc_gap_ev": {"mean": 4.87, "standard_error": 0.046, "cells": 4}, "mean_coordination": {"mean": 6.253, "standard_error": 0.072, "cells": 6}, "mean_bond_length_angstrom": {"mean": 2.072, "standard_error": 0.004, "cells": 6}, "formation_energy_ev_per_atom": {"mean": -3.546, "standard_error": 0.011, "cells": 6}, "reuss_lower_bound_on_youngs_modulus_gpa": 128.665, "neighbours": {"Al": {"O": {"number": 4.692, "median_distance_angstrom": 1.827}}, "Hf": {"O": {"number": 6.493, "median_distance_angstrom": 2.113}}, "O": {"Al": {"number": 0.152, "median_distance_angstrom": 1.827}, "Hf": {"number": 2.299, "median_distance_angstrom": 2.113}, "Ta": {"number": 0.574, "median_distance_angstrom": 1.971}}, "Ta": {"O": {"number": 5.897, "median_distance_angstrom": 1.971}}}, "spectrum": {"note": "Near and below the gap it includes the defect states that so fast a quench leaves.", "photon_energy_ev": [3.9, 4.4, 4.9, 5.4, 5.9, 6.4, 6.9, 7.4, 7.9], "epsilon_2": [0.0, 0.0, 0.032, 0.303, 0.933, 2.017, 3.226, 4.242, 4.893]}, "notes_on_the_results": {"remarks": ["HSE06's highest filled and lowest empty levels at Γ, which may be a defect's, lie 4.88, 4.65, 4.69, 4.99 eV apart in the cells. It puts the six levels on each side of the gap 1.10 eV further apart, on average, than r²SCAN does.", "Tauc's line is fitted to the cells' mean r²SCAN spectrum of independent electrons, raised by that much, where α is 30,000 to 200,000 cm⁻¹. α first reaches 10,000 cm⁻¹ at 5.05 eV and 100,000 cm⁻¹ at 5.90 eV.", "The cells' own indices are 2.043, 2.057, 2.132, 2.108, and those cells' mean density is 8.858 g/cm³."]}, "run_times": ["melt and quench on the learned potential PET-MAD-S 1.6 (with VASP's single points, to correct its pressure), 6 runs (98 to 101 atoms): 4,696 to 9,468 s each on 4 vCPUs (AMD EPYC, Intel Xeon).", "r²SCAN+rVV10 relaxation in VASP, 6 runs (98 to 101 atoms): 376 to 922 s each on 16 vCPUs (AMD EPYC, Intel Xeon).", "r²SCAN response to a field in VASP, 4 runs (98 to 101 atoms): 1,075 to 1,925 s each on 16 vCPUs (AMD EPYC, Intel Xeon).", "r²SCAN+rVV10 force constants in VASP, 4 runs (98 to 101 atoms): 572 to 755 s each on 16 vCPUs (AMD EPYC, Intel Xeon).", "r²SCAN+rVV10 elastic constants in VASP, 6 runs (98 to 101 atoms): 635 to 1,213 s each on 16 vCPUs (AMD EPYC, Intel Xeon).", "HSE06 levels in VASP, 4 runs (98 to 101 atoms): 232 to 315 s each on 16 vCPUs (AMD EPYC, Intel Xeon).", "r²SCAN optical spectrum in VASP, 4 runs (98 to 101 atoms): 470 to 813 s each on 16 vCPUs (AMD EPYC, Intel Xeon)."]}